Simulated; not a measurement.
{"formula": "Ta2NbTe6", "space_group": "C2/m", "property": "plasma frequency and Fermi velocity", "method": {"name": "r²SCAN+rVV10", "program": "The DFT code and BoltzTraP2 26.3.1", "known_error": "In our tests on 28 metals, its plasma frequencies missed the measured ones by 13% in the median and were mostly too high, most of all in the magnets Fe and FeSn, at 1.7 and 2.6 times the measured."}, "notes": ["BoltzTraP2 interpolated the bands from 685 irreducible k-points. The sums over the Fermi surface are at 300 K, without spin–orbit coupling. The plasma frequency is Drude's, unscreened. All electrons are taken to have one mean free path λ, which isn't calculated. Correlations that make electrons heavier are left out."], "structure": {"cell": {"a": 17.715, "b": 3.645, "c": 8.175, "beta": 110.88}, "sites": [["Ta", "4i", 0.3555, 0, 0.7165], ["Nb", "2a", 0, 0, 0], ["Te", "4i", 0.1689, 0, 0.0569], ["Te", "4i", 0.1785, 0, 0.5649], ["Te", "4i", 0.4903, 0, 0.2594]], "relaxed_in": "r²SCAN+rVV10", "starting_structure": "a calculated one from the Alexandria database"}, "values": {"plasma_frequency_eV": 2.11, "rms_fermi_velocity_1e5_m_per_s": 3.39, "resistivity_times_mean_free_path_1e-16_ohm_m2": 40.2, "lowest_plasma_frequency_eV": 1.2, "highest_plasma_frequency_eV": 3.22, "resistivity_times_mean_free_path_along_best_axis_1e-16_ohm_m2": 18.8, "resistivity_times_mean_free_path_along_worst_axis_1e-16_ohm_m2": 101}, "ground_state": {"method": "r²SCAN+rVV10", "program": "dft", "energy_above_hull_meV_per_atom": 7, "magnetic_order": "none"}, "notes_on_the_results": {"notes": ["The plasma frequency is 3.22 eV along b, 1.26 at 2° from the normal to the ab plane and 1.20 at 2° from a, with a root mean square of 2.11. On their own k-mesh, these sums have 0.41 states per eV and atom at the Fermi level.", "The resistivity times λ is 18.8 × 10⁻¹⁶ Ω m² along b, 85.5 at 12° from the normal to the ab plane and 101 at 12° from a, with a harmonic mean of 40.2."]}, "run_times": {"this_property": ["r²SCAN+rVV10 single point with band energies, 5 runs (9 atoms, 192 k-points): from 8 s (bands at 112 k-points) to 22 s (bands at 685 k-points) on 16 vCPUs (AMD EPYC), summing to 78 s.", "BoltzTraP2, band interpolation and Boltzmann transport, 3 runs (9 atoms): from 3 s (5 bands, 112 irreducible k-points) to 4 s (6 bands, 685 irreducible k-points) on 4 vCPUs (Intel Xeon), summing to 10 s.", "Together these used 21 vCPU-minutes."]}}